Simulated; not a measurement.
{"material": "amorphous HfAl₂O₅", "defect": "W in place of Hf", "method": "These results are calculated by density functional theory, in the hybrid HSE06 unless a key names another functional. The film is modelled by 6 periodic cells, with no surface, which were chosen from 8 for a low energy and a wide gap. First the learned potential PET-MAD-S 1.6 quenched them from the melt at about 70 K/ps, with springs to keep hot anions from pairing. r²SCAN then aged each by keeping whichever of over 100 local disturbances lowered it, and r²SCAN+rVV10 relaxed it to zero stress. Plain r²SCAN then relaxed its atoms once more. Each site is a random Hf atom of a cell. The film only relaxes about the defect, and isn't melted or annealed with it, so an impurity that was there during growth may be bonded otherwise. Our plane-wave PAW DFT code relaxed each charge at fixed volume and spin, first in r²SCAN (500 eV) from distorted starts and from the neighbouring charges' structures, and then in HSE06 (450 eV) from the best of those, at the k-point (¼, ¼, ¼), with Γ too for the band edges. Spin–orbit coupling and zero-point motion are left out. Charged cells have Kumagai and Oba's correction, and vertical levels that of Gake et al., both in our own code, with the film's dielectric constants from perturbation theory in r²SCAN, at Γ in one to three of its cells.", "known_error": "In our tests, mostly on vacancies, H and main-group guests in oxides and nitrides, a site's thermodynamic level in HSE06 moved by 0.05 eV in VASP at the same structures (root mean square), by 0.2 in a cell four times as large, and by 0.2 with 60% more starts, which moved a mean of six sites by 0.1. Most hardly moved, and a few by 1 eV or more. Those starts moved HSE06's vertical levels by 0.4 eV, and formation energies in both HSE06 and r²SCAN by 0.2, apart from two sites in Si₃N₄. Where we compared them, HSE06's gaps of such cells lay from about 1.5 eV under measured ones (SiO₂ and AlN) to about 1 over (Nb₂O₅), so whether a level near an edge is in a real film's gap isn't settled.", "check_against_measurements": "In HSE06, eleven vertical levels in amorphous oxides were 0.9 eV from measured absorption, photoemission and detrapping energies (root mean square), which misses our bar of 0.6, though an absorption also has the attraction that these leave out. The error in a change was 1.2 eV, against 2.1 for predicting none. HSE06's thermodynamic levels in two silicate glasses failed against redox potentials in melts: under 80% of pairs were in order, and changes were worse than predicting none. A melt compensates each charge and these cells don't, and the errors follow the defect's charge, by about 1 eV for each unit.", "definitions": "A level is the Fermi level at which two relaxed charges are equal in energy, whatever barrier lies between them. A vertical level keeps the atoms of its first charge, and has no attraction between electron and hole. Each method's edges are its own highest filled and lowest empty levels of the same cell with nothing added. They can be tail states, and they and the film's own traps can lie on the miscoordinated atoms that a fast quench leaves. U is the level at which a charge gains an electron less that at which it loses one. It is given only at sites where every carrier is on or beside the defect, and the spin on the W changes in both steps with no bond between anions made or broken, so its mean needn't be the difference of the mean levels. A carrier counts as spread if under about half of it lies in a sphere of 15 atoms' volume. So small a cell can't hold a shallow, hydrogen-like state. A state with no unpaired electron is spin-restricted. Each method has its own state of each charge, which is the lowest that it found, except that one with a spread carrier has to be 0.7 eV lower to count, and one with a carrier trapped elsewhere 0.5 eV. Charges that weren't tried can be lower, as the film itself can trap further carriers. A bond is any contact within 0.45 Å of the covalent radii's sum that no third atom bridges at over 80°. Formation energies have the Fermi level at the method's own valence edge, and exchange atoms with bcc W and hcp Hf. They leave out what the glass itself gained, where undoing the defect shows a gain. If the W held all the change, its formal valence would be the charge plus 4. An atom's spin or share is that in its Voronoi cell.", "charges_tried": ["+2", "+1", "0", "−1"], "site": "2 of 6", "place_angstrom": [8.47, 5.2, 6.17], "bonds_of_the_Hf_that_was_there_in_r2scan": "O at 2.03, O at 2.06, O at 2.06, O at 2.09, O at 2.21, O at 2.25 Å", "the_host_cells_atoms_by_number_of_bonds_in_r2scan": {"Al": {"4": 13, "5": 8, "6": 7}, "Hf": {"6": 6, "7": 7, "8": 1}, "O": {"2": 2, "3": 49, "4": 19}}, "structure_before_relaxing_made_from_the_r2scan_host": {"lattice_angstrom": [[10.732, -0.236, -0.228], [-0.23, 10.615, 0.02], [-0.227, 0.023, 10.949]], "positions_angstrom": {"Al1": [4.7, 9.43, 9.65], "Al2": [2.92, 1.14, 8.83], "Al3": [5.49, 3.4, 0.52], "Al4": [5.31, 6.59, 3.25], "Al5": [2.24, 4.52, 8.93], "Al6": [5.73, 9.26, 7.14], "Al7": [6.22, 8.2, 0.74], "Al8": [2.58, 7.55, 4.81], "Al9": [5.25, 9.54, 4.17], "Al10": [9.05, 7.23, 0.06], "Al11": [7.95, 2.32, 3.15], "Al12": [4.5, 2.11, 3.25], "Al13": [7.86, 7.38, 3.32], "Al14": [5.04, 6.18, 6.59], "Al15": [5.91, 1.43, 9.15], "Al16": [9.43, 2.27, 7.7], "Al17": [-0.6, 1.37, 5.15], "Al18": [4.65, 0.27, 1.13], "Al19": [2.67, 4.89, 3.55], "Al20": [5.08, 3.78, 8.22], "Al21": [10.55, 3.86, 3.59], "Al22": [0.62, 2.43, 10.45], "Al23": [8.09, 4.91, 1.52], "Al24": [1.06, 1.83, 2.57], "Al25": [8.66, 4.99, 9.36], "Al26": [5.43, 4.01, 4.84], "Al27": [6.66, 6.83, 8.88], "Al28": [0.74, 5.28, 6.14], "Hf29": [8.53, -0.19, 9.1], "Hf30": [0.55, 10.45, 7.16], "Hf31": [2.9, 3.01, 6.3], "Hf32": [6.69, 1.67, 5.87], "Hf33": [3.79, 6.57, 0.07], "Hf34": [2.6, 7.97, 8.03], "Hf35": [10.46, 7.96, 4.89], "Hf36": [9.47, 9.7, 1.72], "Hf37": [1.23, 9.52, 10.48], "Hf38": [2.37, 10.08, 3.18], "Hf39": [0.43, 5.35, 0.76], "Hf40": [8.85, 2.06, 0.38], "Hf41": [9.8, 7.6, 8.19], "O42": [7.37, 1.32, 10.04], "O43": [5.61, 3.12, 9.79], "O44": [8.56, 1.0, 2.12], "O45": [9.34, 3.96, -0.15], "O46": [6.26, 10.12, 8.63], "O47": [1.96, 6.53, 0.77], "O48": [9.52, 6.05, 1.44], "O49": [4.96, 7.33, 1.59], "O50": [9.13, 8.64, 3.42], "O51": [10.24, 9.81, 8.72], "O52": [1.07, 6.51, 4.94], "O53": [5.51, 7.72, 10.0], "O54": [2.69, 1.59, 3.19], "O55": [4.2, 3.96, 3.42], "O56": [10.38, 6.22, 6.79], "O57": [1.9, 4.11, 4.96], "O58": [4.45, 4.78, 0.48], "O59": [4.18, 9.16, 7.9], "O60": [0.35, -0.11, 5.1], "O61": [10.02, 4.21, 5.24], "O62": [8.95, 3.92, 7.9], "O63": [4.89, 0.15, 2.99], "O64": [1.16, 4.1, 10.24], "O65": [5.64, 5.45, 8.22], "O66": [8.44, 1.53, 4.71], "O67": [5.61, 9.82, 0.44], "O68": [3.46, 6.46, 3.61], "O69": [-0.24, 8.7, 0.62], "O70": [7.01, 5.95, 2.56], "O71": [1.09, 4.65, 2.64], "O72": [3.33, 3.12, 8.55], "O73": [2.4, 1.25, 7.08], "O74": [1.44, 8.68, 6.45], "O75": [8.18, 8.29, 9.41], "O76": [8.15, 6.2, 7.97], "O77": [7.16, 3.35, 1.19], "O78": [6.3, 2.51, 3.73], "O79": [7.91, 8.2, 1.21], "O80": [7.03, 3.76, 5.82], "O81": [9.57, 8.8, 6.56], "O82": [0.73, 0.12, 2.37], "O83": [0.29, 2.5, 1.15], "O84": [4.73, 2.02, 1.36], "O85": [9.45, 0.06, -0.01], "O86": [5.92, 10.25, 5.67], "O87": [3.42, 6.95, 6.39], "O88": [2.99, 6.09, 9.05], "O89": [5.65, 2.14, 7.56], "O90": [9.93, 6.18, 9.88], "O91": [-0.16, 1.77, 6.82], "O92": [1.49, 4.33, 7.38], "O93": [4.53, 2.18, 5.2], "O94": [6.24, 8.18, 3.67], "O95": [9.89, 1.83, 9.33], "O96": [4.4, 0.63, 9.7], "O97": [8.98, 3.76, 2.75], "O98": [2.82, 10.04, 1.22], "O99": [1.99, 10.06, 8.61], "O100": [8.11, 1.12, 7.39], "O101": [6.15, 7.59, 7.14], "O102": [7.46, 5.95, 10.43], "O103": [1.76, 1.18, 10.21], "O104": [3.13, 8.56, 10.18], "O105": [1.31, 8.53, 3.74], "O106": [0.9, 7.92, 9.18], "O107": [0.13, 2.37, 3.92], "O108": [3.63, 9.02, 4.52], "O109": [5.69, 5.81, 4.9], "O110": [8.69, 6.62, 4.74], "O111": [4.43, 4.34, 6.48], "W112": [8.47, 5.2, 6.17]}}, "gap_in_hse06_ev": 5.89, "gap_in_r2scan_ev": 4.81, "levels": [{"charges": "+2/+1", "above_valence_edge_in_hse06_ev": 2.77, "below_conduction_edge_in_hse06_ev": 3.11, "above_valence_edge_in_r2scan_ev": 2.1}, {"charges": "+1/0", "above_valence_edge_in_hse06_ev": 3.49, "below_conduction_edge_in_hse06_ev": 2.4, "above_valence_edge_in_r2scan_ev": 2.77}, {"charges": "0/−1", "above_valence_edge_in_hse06_ev": 4.37, "below_conduction_edge_in_hse06_ev": 1.51, "above_valence_edge_in_r2scan_ev": 3.61}], "vertical_levels": [{"from_charge": "+2", "to_charge": "+1", "above_valence_edge_in_hse06_ev": 4.17, "below_conduction_edge_in_hse06_ev": 1.72}, {"from_charge": "+1", "to_charge": "+2", "above_valence_edge_in_hse06_ev": 1.4, "below_conduction_edge_in_hse06_ev": 4.48}, {"from_charge": "+1", "to_charge": "0", "above_valence_edge_in_hse06_ev": 4.88, "below_conduction_edge_in_hse06_ev": 1.01}, {"from_charge": "0", "to_charge": "+1", "above_valence_edge_in_hse06_ev": 2.16, "below_conduction_edge_in_hse06_ev": 3.72}, {"from_charge": "0", "to_charge": "−1", "above_valence_edge_in_hse06_ev": 5.63, "below_conduction_edge_in_hse06_ev": 0.26}, {"from_charge": "−1", "to_charge": "0", "above_valence_edge_in_hse06_ev": 3.2, "below_conduction_edge_in_hse06_ev": 2.69}], "u_by_charge_in_hse06_ev": {"+1": 0.72, "0": 0.89}, "states_in_hse06": [{"charge": "+2", "unpaired_electrons": 0, "lowest_of_the_charges_tried_at_fermi_levels": "below 2.77 eV", "formation_energy_in_r2scan_ev": 1.5, "correction_included_in_hse06_ev": 0.34, "bonds_of_the_added_W": "O at 1.79, O at 1.82, O at 1.88, O at 1.93, O at 2.05, O at 2.09 Å", "unpaired_electrons_tried_in_either_method": [0], "starts": {"HSE06": 1, "r²SCAN": 7}, "largest_force_ev_per_angstrom": 0.038, "relaxed_positions_of_atoms_that_moved_over_0.15_angstrom": {"Al13": [7.74, 7.32, 3.56], "Al23": [8.12, 4.9, 1.72], "Hf35": [10.56, 8.07, 4.84], "O50": [9.1, 8.43, 3.43], "O56": [10.38, 6.07, 6.88], "O76": [8.14, 6.14, 7.8], "O78": [6.33, 2.7, 3.89], "O80": [7.31, 4.01, 5.94], "O97": [9.01, 3.83, 2.9], "O102": [7.44, 5.94, 10.27], "O110": [8.45, 6.45, 5.01], "W112": [8.64, 5.16, 6.28]}}, {"charge": "+1", "unpaired_electrons": 1, "carriers": "on or beside the defect", "lowest_of_the_charges_tried_at_fermi_levels": "above 2.77 eV and below 3.49 eV", "formation_energy_in_r2scan_ev": 3.6, "correction_included_in_hse06_ev": 0.04, "bonds_of_the_added_W": "O at 1.82, O at 1.97, O at 1.97, O at 2.00, O at 2.06, O at 2.07 Å", "atoms_with_most_spin": [{"atom": "W112", "spin": 0.75}], "unpaired_electrons_tried_in_either_method": [1], "starts": {"HSE06": 1, "r²SCAN": 8}, "largest_force_ev_per_angstrom": 0.012, "relaxed_positions_of_atoms_that_moved_over_0.15_angstrom": {"Al13": [7.77, 7.28, 3.63], "O50": [9.06, 8.49, 3.41], "O56": [10.36, 6.01, 6.92], "O78": [6.33, 2.67, 3.85], "O79": [7.91, 8.28, 1.05], "O80": [7.26, 3.95, 5.89], "O110": [8.67, 6.53, 4.96], "W112": [8.61, 5.09, 6.32]}}, {"charge": "0", "unpaired_electrons": 2, "carriers": "on or beside the defect", "lowest_of_the_charges_tried_at_fermi_levels": "above 3.49 eV and below 4.37 eV", "formation_energy_in_r2scan_ev": 6.38, "bonds_of_the_added_W": "O at 2.00, O at 2.00, O at 2.00, O at 2.07, O at 2.09, O at 2.14 Å", "atoms_with_most_spin": [{"atom": "W112", "spin": 1.52}], "unpaired_electrons_tried_in_either_method": [0, 2], "starts": {"HSE06": 1, "r²SCAN": 10}, "largest_force_ev_per_angstrom": 0.035, "relaxed_positions_of_atoms_that_moved_over_0.15_angstrom": {"Al13": [7.8, 7.3, 3.57], "O79": [7.92, 8.27, 1.06], "W112": [8.59, 5.08, 6.3]}}, {"charge": "−1", "unpaired_electrons": 3, "carriers": "on or beside the defect", "lowest_of_the_charges_tried_at_fermi_levels": "above 4.37 eV", "formation_energy_in_r2scan_ev": 9.99, "correction_included_in_hse06_ev": 0.23, "bonds_of_the_added_W": "O at 2.08, O at 2.10, O at 2.10, O at 2.12, O at 2.12, O at 2.21 Å", "atoms_with_most_spin": [{"atom": "W112", "spin": 2.29}, {"atom": "O61", "spin": 0.11, "from_the_added_atom_angstrom": 2.1, "bonds": "Al at 1.73, Al at 1.78, W at 2.08 Å"}, {"atom": "O80", "spin": 0.11, "from_the_added_atom_angstrom": 2.2, "bonds": "Al at 1.86, Hf at 2.02, W at 2.21 Å"}, {"atom": "O110", "spin": 0.1, "from_the_added_atom_angstrom": 2.1, "bonds": "Al at 1.75, W at 2.10, Hf at 2.14 Å"}], "unpaired_electrons_tried_in_either_method": [1, 3], "starts": {"HSE06": 1, "r²SCAN": 10}, "largest_force_ev_per_angstrom": 0.019, "relaxed_positions_of_atoms_that_moved_over_0.15_angstrom": {"Al13": [7.85, 7.31, 3.52], "W112": [8.62, 5.14, 6.3]}}]}